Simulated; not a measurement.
{"formula": "HgSn3SbP", "space_group": "P2_1/m", "property": "band gap", "method": {"name": "HSE06, without phonons or spin–orbit coupling, but for the values that name the coupling", "program": "dft", "known_error": "In our tests HSE06 closed several narrow gaps, of up to 0.3 eV, and an optical one of 0.75 eV. A zero can also be false where the real crystal has a lower symmetry."}, "values": {"band_gap_eV": 0.0, "band_gap_with_spin_orbit_eV": 0.0}, "structure": {"cell": {"a": 7.206, "b": 4.022, "c": 11.468, "beta": 102.54}, "sites": [["Hg", "2e", 0.1435, 0.25, 0.179], ["Sn", "2e", 0.0674, 0.25, 0.6812], ["Sn", "2e", 0.546, 0.25, 0.6796], ["Sn", "2e", 0.7359, 0.25, 0.0147], ["Sb", "2e", 0.7364, 0.25, 0.4455], ["P", "2e", 0.3799, 0.25, 0.8709]], "relaxed_in": "r²SCAN+rVV10", "starting_structure": "a calculated one from the Alexandria database"}, "ground_state": {"method": "r²SCAN+rVV10", "program": "dft", "energy_above_hull_meV_per_atom": 83, "band_gap_eV": 0.0, "band_gap_with_spin_orbit_eV": 0.0, "magnetic_order": "none"}, "notes_on_the_results": {"notes": ["When HSE06 is made self-consistent with spin–orbit coupling, there is still no gap."]}, "run_times": {"this_property": ["HSE06 single point with band energies (12 atoms, 48 k-points, bands at 11 k-points): 4.1 min on 16 vCPUs (AMD EPYC).", "r²SCAN+SOC single point with band energies (12 atoms, 80 k-points, with a search for the band edges over many further k-points): 50 s on 16 vCPUs (AMD EPYC).", "HSE06+SOC single point with band energies (12 atoms, 48 k-points, bands at 5 k-points): 1.9 h on 32 vCPUs (AMD EPYC).", "r²SCAN single point (12 atoms, 30 k-points): 9 s on 4 vCPUs (Intel Xeon 6975P-C).", "r²SCAN single point (12 atoms, 294 k-points): 12 s on 16 vCPUs (AMD EPYC).", "r²SCAN single point with band energies (12 atoms, 150 k-points, bands at 218 k-points): 24 s on 16 vCPUs (AMD EPYC).", "Together these used 63 vCPU-hours."]}}